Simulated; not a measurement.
{"formula": "Ge", "space_group": "Fd-3m", "property": "the elastic constants, and the bulk, shear and Young's moduli", "method": {"name": "small strains, starting from the crystal as relaxed in rVV10", "program": "VASP 6.6.1", "run_in": "rVV10", "as_run": ["VASP strained the relaxed crystal, in rVV10."], "in_general": "The cell is strained slightly along each independent direction, its atoms are relaxed, and the elastic constants are read from the stresses, in the ground state's own method and magnetic order. The moduli are Hill's means for a dense polycrystal at 0 K. They say how a perfect crystal gives at first, and nothing of when it yields or breaks. Our DFT code, VASP or ABINIT gives the forces and stresses, and our own scripts fit the constants to them. Outside our DFT code they also relax the atoms, and they correct VASP's stress for its cutoff."}, "notes": ["VASP strained the relaxed crystal, in rVV10."], "values": {"bulk_modulus_in_GPa": 56, "shear_modulus_in_GPa": 41, "Young's_modulus_in_GPa": 99}, "structure": {"origin_choice": 2, "cell": {"a": 5.809}, "sites": [["Ge", "8a", 0.125, 0.125, 0.125]], "relaxed_in": "rVV10", "starting_structure": "a measured one from the Crystallography Open Database"}, "notes_on_the_results": {"notes": ["Elastic constants in GPa (atoms relaxed under strains of about 2%): C₁₁ = 95.7, C₁₂ = 35.5, C₄₄ = 50.6.", "A polycrystal, by Hill's mean: bulk modulus 55.6 GPa, shear modulus 41.1 GPa, Young's modulus 98.8 GPa, Poisson's ratio 0.20."]}, "run_times": {"this_calculation": ["The learned potential PET-OMat, finite-difference Hessian to precondition DFT's relaxation, 2 runs (2 atoms): 7 to 8 s each on 4 vCPUs (AMD EPYC).", "VASP, rVV10 relaxation in a fixed cell for the elastic constants, 2 runs (2 atoms, 20×20×20 k-mesh, 3 steps): 2.2 to 4.0 min each on 16 vCPUs.", "Together these used 1.7 vCPU-hours."]}}